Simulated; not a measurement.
{"formula": "RbTlPuF6", "space_group": "P-31c", "property": "relaxed structure and formation energy", "method": {"name": "r²SCAN+U (U = 1 eV on Pu)", "program": "dft", "known_error": "On 18 oxides and halides of Np and Pu in our tests, each left out of the fit of its elements' energies, it missed measured formation enthalpies by 0.04 eV per atom on average, but, partly against estimated enthalpies, it put some halides 0.05 to 0.27 too low."}, "notes": ["The values with spin–orbit coupling rest on a further run, with no atom moved and the spins started along c. All the others leave it out.", "The hull is built from a list of measured and predicted phases of these elements, in the same method. Most of those were relaxed by a learned potential and then loosely by DFT, which in a few left the potential's cell as it was.", "The energies of the metals with a U, and of O₂, F₂ and Cl₂, each have a shift that is fitted to measured formation enthalpies.", "The density takes Pu's mass number as 244.", "The formation energy is relative to bcc Rb, hcp Tl, Pu's fitted energy and F₂'s fitted energy.", "Our list of phases has no other structure of this formula, so none was compared.", "The moments on plutonium are the spins alone, without the orbital moment, which opposes the spin and is usually as large or larger. The real moments on plutonium, and their order, may be quite different, or they may vanish.", "Plutonium has no stable isotope, so this crystal is radioactive.", "The formation energy isn't corrected for spin–orbit coupling.", "In our tests on NpO₂ and PuO₂, the gap in r²SCAN+U was 0.9 to 1.4 eV too narrow (against the measured gaps in McCleskey et al., J. Appl. Phys. 113, 013515, 2013).", "With spin–orbit coupling a gap in r²SCAN+U is usually too narrow, so it needn't be nearer the real one than the gap without.", "r²SCAN+U can choose the wrong magnetic order, or give one to a crystal that really has none."], "caution": "Some of these results are doubtful; see the notes after them.", "structure": {"cell": {"a": 6.943, "c": 8.974}, "sites": [["Rb", "2c", "1/3", "2/3", 0.25], ["Tl", "2b", 0, 0, 0], ["Pu", "2d", "2/3", "1/3", 0.25], ["F", "12i", 0.0714, 0.3993, 0.6226]], "relaxed_in": "r²SCAN+U (U = 1 eV on Pu)", "before_relaxation": {"source": "a calculated one from the Alexandria database", "space_group": "P-31c", "cell": {"a": 6.95, "c": 9.512}, "sites": [["Rb", "2c", "1/3", "2/3", 0.25], ["Tl", "2b", 0, 0, 0], ["Pu", "2d", "2/3", "1/3", 0.25], ["F", "12i", 0.0743, 0.4021, 0.6271]]}}, "values": {"formation_energy_eV_per_atom": -3.235, "energy_above_hull_meV_per_atom": 81, "band_gap_eV": 2.16, "gap_is_direct": true, "least_direct_gap_eV": 2.16, "density_g_per_cm3": 5.74, "volume_Å3_per_atom": 20.81, "magnetic_order": "ferromagnetic", "kind_of_order_is_decided_in_this_method": false, "net_moment_μB_per_formula_unit": 4.0, "band_gap_with_spin_orbit_eV": 1.97, "dimensions_of_bonding": 3, "is_polar": false, "nearest_neighbours_Å": {"Pu–F": 2.16, "Tl–F": 2.79, "Rb–F": 2.85}, "neighbours": {"Rb": "6 F at 2.85 Å", "Tl": "6 F at 2.79 Å", "Pu": "6 F at 2.16 Å [PuF₆ octahedron, angles 84 to 95°]", "F": "1 Pu at 2.16 Å, 1 Tl at 2.79 Å and 1 Rb at 2.85 Å"}, "lowest_mixture_of_other_formulas": [{"formula": "Rb2PuF6", "space_group": "P-62m", "share_of_atoms": 0.5, "formation_energy_eV_per_atom": -3.578, "structure_is_by_analogy": true}, {"formula": "Tl2PuF6", "space_group": "Cmcm", "share_of_atoms": 0.5, "formation_energy_eV_per_atom": -3.053, "structure_is_by_analogy": true}], "energy_above_that_mixture_meV_per_atom": 81}, "notes_on_the_results": {"notes": ["DFT reaches this structure both by itself and after a learned potential has taken the relaxation's first steps. No distortion of lower symmetry was looked for, except any that an order of spins or orbitals brings, so the crystal may be unstable against one.", "The lowest orders that were compared lie within 1 meV per magnetic atom of each other, so in this method the crystal would order only below about 10 K, if at all, unless other pairs of spins couple more strongly.", "Through its 6 F, Tl shares corners with 6 Pu. Through its 6 F, Pu shares corners with 6 Tl. That count leaves out Rb.", "The magnetic order is undecided, since the lowest states are too close to rank with confidence.", "The gap depends on the order: in r²SCAN+U and on the same k-points, another state, with opposed spins and no net moment, has a gap that is 0.07 eV wider.", "An order of the f orbitals strains the crystal by up to 1.6% and shifts atoms by up to 0.04 Å, which is averaged out in the structure that is given.", "Occupations of the f shells' natural orbitals, out of 1 for each spin, with U = 1 eV on Pu: Pu, majority 0.99 × 4, 0.14, 0.13, 0.08 and minority 0.11, 0.10, 0.09, 0.04 × 3, 0.00. These 5f orbitals are found without spin–orbit coupling, which would mix them, so the real states are combinations of them.", "The electrons with a U may settle in several states, and this is the lowest that a search found in this cell. The orbitals with a U have less symmetry than the starting structure, and the atoms were free to follow. An order of f orbitals can distort a crystal far more here than it really does.", "The band gap is direct, at M. Both edges of the gap belong to the majority spin."]}, "run_times": {"relaxation_and_ground_state": ["The learned potential PET-OMat, first guess at the structure, which DFT may not use (18 atoms): 9 s on 4 vCPUs (Intel Xeon).", "r²SCAN+U single point, 13 runs (18 atoms, spin-polarised): from 33 s (18 k-points, light settings) to 96 s (24 k-points) on 4 vCPUs (Intel Xeon), summing to 13 min.", "r²SCAN+U single point, 8 runs (36 atoms, 12 k-points, spin-polarised, light settings): 15 to 43 s each on 16 vCPUs, summing to 3.5 min.", "r²SCAN+U search for the lowest filling of the orbitals, 5 runs (18 atoms, spin-polarised, light settings): from 30 s (8 k-points) to 3.7 min (12 k-points) on 4 vCPUs (Intel Xeon), summing to 12 min.", "r²SCAN+U relaxation, 8 runs (18 atoms, spin-polarised): from 23 s (18 k-points, 2 steps) to 4.0 min (24 k-points, 16 steps) on 16 vCPUs (Intel Xeon), summing to 16 min.", "r²SCAN+U single point with band energies, 4 runs (18 atoms, spin-polarised): from 21 s (18 k-points, bands at 15 k-points) to 98 s (128 k-points, bands at 61 k-points) on 16 vCPUs (Intel Xeon), summing to 4.2 min.", "r²SCAN+U+SOC single point with band energies, 2 runs (18 atoms, 18 k-points): 92 s (bands at 15 k-points) and 17 min (with a search for the band edges over many further k-points) on 16 vCPUs.", "Together these used 13 vCPU-hours."]}}